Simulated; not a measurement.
{"formula": "TlAuPaTe4", "space_group": "P2_1/m", "property": "relaxed structure and formation energy", "method": {"name": "r²SCAN+rVV10", "program": "dft", "known_error": "On compounds of Pa to Cm in our tests, with or without rVV10, it missed over 50 measured formation enthalpies by 0.07 to 0.08 eV per atom and 147 volumes by 2.2% on average. Its competing phases and elements may have used any of our builds. Put on one zero, their energies agreed within 0.13 meV per atom in nine of ten, but about one magnetic run in fifty ended in another state."}, "notes": ["The values with spin–orbit coupling rest on a further run, with no atom moved. All the others leave it out. With Pa to Cm we haven't tested the coupling's effect on the formation energy against measurement, and it can differ much between functionals and between programs.", "The hull is built from a list of measured and predicted phases of these elements, in the same method. Most of those were relaxed by a learned potential and then loosely by DFT, which in a few left the potential's cell as it was.", "In our tests the cohesive energies of 22 transition metals missed by 0.4 eV per atom on average, and a compound carries its elements' errors in proportion.", "In our tests the cohesive energies of Th to Cm missed by up to 1 eV per atom.", "Without spin–orbit coupling, which lowers free atoms of Tl, Pb, Bi and Po, the cohesive energy is too high.", "The states at the Fermi level are averaged over about 0.1 eV.", "A label such as Te1 counts that element's sites, in the structure's order.", "The formation energy is relative to hcp Tl, fcc Au, tetragonal Pa and trigonal Te.", "Our list of phases has no other structure of this formula, so none was compared.", "Few compounds of Pa have been made, so a missing competing phase is likelier than usual.", "Protactinium has no stable isotope, so this crystal is radioactive."], "values": {"formation_energy_eV_per_atom": -0.561, "energy_above_hull_meV_per_atom": 32, "cohesive_energy_eV_per_atom": 3.85, "band_gap_eV": 0.0, "states_at_fermi_level_per_eV_per_atom": 0.23, "unenhanced_sommerfeld_coefficient_mJ_per_K2_per_mol_of_atoms": 0.54, "density_g_per_cm3": 8.86, "volume_Å3_per_atom": 30.59, "magnetic_order": "none", "formation_energy_with_spin_orbit_eV_per_atom": -0.552, "band_gap_with_spin_orbit_eV": 0.0, "states_at_fermi_level_with_spin_orbit_per_eV_per_atom": 0.39, "dimensions_of_bonding": 3, "is_polar": false, "nearest_neighbours_Å": {"Au–Te": 2.64, "Pa–Te": 3.04, "Tl–Te": 3.32}, "neighbours": {"Tl": "8 Te at 3.32 to 3.80 Å", "Au": "4 Te (1 at 2.64, 1 at 2.70 and 2 at 2.81 Å) and 1 Pa at 3.13 Å [AuTe₄, with angles of 70, 97, 124 and 128°]", "Pa": "8 Te at 3.04 to 3.32 Å and 1 Au at 3.13 Å", "Te1": "1 Au at 2.64 Å, 1 Pa at 3.04 Å and 3 Tl (2 at 3.50 and 1 at 3.60 Å)", "Te2": "1 Au at 2.70 Å, 3 Pa (1 at 3.16 and 2 at 3.32 Å) and 1 Tl at 3.32 Å", "Te3": "1 Au at 2.81 Å, 2 Te at 3.02 and 3.22 Å, 2 Pa at 3.13 and 3.22 Å and 2 Tl at 3.55 and 3.80 Å"}, "shortest_distances_of_other_pairs_Å": {"Tl–Au": 3.91}, "lowest_mixture_of_other_formulas": [{"formula": "PaTe3", "space_group": "P2_1/m", "share_of_atoms": 0.476, "formation_energy_eV_per_atom": -0.881, "structure_is_by_analogy": true}, {"formula": "Tl2Au4Te3", "space_group": "Pmmn", "share_of_atoms": 0.321, "formation_energy_eV_per_atom": -0.164, "structure_is_by_analogy": true}, {"formula": "TlPa2Te6", "space_group": "P-3", "share_of_atoms": 0.107, "formation_energy_eV_per_atom": -0.831, "structure_is_from": "Alexandria"}, {"formula": "Tl5Te3", "space_group": "I4/mcm", "share_of_atoms": 0.095, "formation_energy_eV_per_atom": -0.338, "structure_is_from": "the Materials Project"}], "energy_above_that_mixture_meV_per_atom": 32}, "structure": {"cell": {"a": 7.567, "b": 6.232, "c": 9.784, "beta": 111.84}, "sites": [["Tl", "2e", 0.2161, 0.25, 0.0576], ["Au", "2e", 0.7237, 0.25, 0.6881], ["Pa", "2e", 0.2781, 0.25, 0.5646], ["Te", "2e", 0.5578, 0.25, 0.8821], ["Te", "2e", 0.5572, 0.25, 0.3912], ["Te", "4f", 0.0369, 0.508, 0.7087]], "relaxed_in": "r²SCAN+rVV10", "before_relaxation": {"source": "a calculated one from the Alexandria database", "space_group": "P2_1/m", "cell": {"a": 7.673, "b": 6.25, "c": 10.01, "beta": 111.31}, "sites": [["Tl", "2e", 0.2346, 0.25, 0.0567], ["Au", "2e", 0.7262, 0.25, 0.6858], ["Pa", "2e", 0.2772, 0.25, 0.5597], ["Te", "2e", 0.5476, 0.25, 0.87], ["Te", "2e", 0.5598, 0.25, 0.3941], ["Te", "4f", 0.0385, 0.5074, 0.7053]]}}, "notes_on_the_results": {"notes": ["DFT reaches this structure both by itself and after a learned potential has taken the relaxation's first steps. No distortion of lower symmetry was looked for, except any that an order of spins or orbitals brings, so the crystal may be unstable against one.", "Through its 8 Te, Tl shares faces with 2 Pa, edges with 4 Tl, 3 Au and 2 Pa, and corners with 2 Tl, 2 Au and 4 Pa. Through its 4 Te, Au shares edges with 3 Tl and 4 Pa, and corners with 2 Tl. Through its 8 Te, Pa shares faces with 2 Tl, edges with 2 Tl, 4 Au and 4 Pa, and corners with 4 Tl and 2 Pa.", "No lower state came from starting with parallel or opposed spins. The first, coarse run had moments, which died in the relaxation.", "Its electrons could fill whole bands, but these overlap the next by at least 1.21 eV. DFT can miss strong correlation in the 5f bands of protactinium, so the real states at the Fermi level may be quite different."]}, "run_times": {"relaxation_and_ground_state": ["The learned potential PET-MAD, first guess at the structure, which DFT may not use (14 atoms): 17 s on 4 vCPUs (Intel Xeon).", "r²SCAN+rVV10 single point, 2 runs (14 atoms, 24 k-points, spin-polarised): 24 to 25 s each on 4 vCPUs (AMD EPYC).", "r²SCAN+rVV10 single point, 11 runs (light settings): from 10 s (14 atoms, 120 k-points) to 1.7 min (28 atoms, 60 k-points, spin-polarised) on 16 vCPUs (Intel Xeon), summing to 6.5 min.", "r²SCAN+rVV10 relaxation, 5 runs (14 atoms): from 27 s (36 k-points, spin-polarised, 6 steps) to 94 s (100 k-points, spin-polarised, 8 steps) on 16 vCPUs (Intel Xeon), summing to 4.8 min.", "r²SCAN+rVV10 single point (14 atoms, 120 k-points, spin-polarised, light settings): 94 s on 16 vCPUs (Intel Xeon).", "r²SCAN+rVV10 single point with band energies (14 atoms, 120 k-points, bands at 180 k-points): 40 s on 16 vCPUs (Intel Xeon).", "r²SCAN+rVV10 single point with density of states (14 atoms, 48 k-points, 384-point k-mesh for the density of states): 34 s on 16 vCPUs (Intel Xeon).", "r²SCAN+rVV10+SOC single point with density of states (14 atoms, 48 k-points, 384-point k-mesh for the density of states): 2.2 min on 16 vCPUs (Intel Xeon).", "Together these used 4.4 vCPU-hours."]}}